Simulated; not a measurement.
{"material": "amorphous Ge₃₇Si₁₈Se₄₅", "nominal_atomic_percent": {"Ge": 37.0, "Se": 45.0, "Si": 18.0}, "how_its_cells_were_made": "A learned potential (a NEP) cooled 6 melts of about 100 atoms (starting temperature 1200 K) at 0.7 K/ps, under 0.3 GPa, and another, PET-MAD, annealed them. VASP, in r²SCAN+rVV10 without spin, then relaxed each glass's atoms and volume at 0 K. The melts were cooled under a load, which was chosen to bring six trial glasses near their measured densities. So fast a quench leaves more disorder than a real glass has, and the composition may really crystallise or unmix.", "cell": "Number 6 of 6. One cell's values scatter about the glass's.", "atoms_in_the_cell": {"Ge": 37, "Se": 45, "Si": 18}, "structure": {"method": "A learned potential's quench, last relaxed in r²SCAN+rVV10 by our DFT code.", "cubic_cell_side_angstrom": 14.0, "positions_angstrom": {"Ge": [[2.07, 4.54, 6.97], [9.19, 9.34, 8.79], [10.46, 3.57, 11.21], [1.62, 13.54, 5.88], [8.55, 2.69, 6.0], [13.58, 9.94, 9.78], [0.76, 6.33, 12.11], [0.89, 7.93, 6.53], [3.48, 5.76, 5.32], [9.63, 10.92, 2.57], [11.08, 7.28, 3.35], [3.29, 0.29, 0.8], [11.54, 8.07, 13.78], [12.76, 6.75, 6.99], [0.18, 3.0, 6.49], [12.64, 4.72, 5.54], [12.99, 1.45, 8.7], [11.38, 9.27, 1.96], [0.51, 7.58, 10.06], [9.48, 13.18, 1.28], [1.28, 1.6, 4.63], [10.1, 4.55, 5.16], [3.37, 1.24, 3.16], [0.67, 8.25, 4.08], [2.04, 6.64, 8.32], [2.41, 5.3, 1.97], [2.71, 7.14, 3.46], [0.09, 3.87, 11.78], [13.55, 0.51, 3.13], [4.24, 11.51, 5.15], [10.9, 7.75, 5.82], [8.63, 10.17, 4.86], [13.74, 10.12, 2.51], [4.38, 1.6, 12.8], [6.81, 9.66, 7.59], [13.27, 6.24, 3.71], [10.81, 8.04, 10.48]], "Se": [[9.6, 11.57, 9.59], [11.96, 3.1, 13.21], [1.7, 11.18, 10.44], [3.81, 2.96, 7.63], [4.5, 7.48, 11.13], [7.76, 12.39, 5.72], [6.24, 7.04, 7.89], [9.6, 5.46, 2.98], [7.86, 9.54, 1.47], [0.28, 10.18, 7.15], [6.83, 13.2, 1.87], [12.35, 13.4, 13.68], [11.89, 12.96, 4.06], [5.42, 11.5, 13.17], [5.09, 0.66, 4.88], [3.89, 9.39, 6.66], [3.37, 12.86, 7.46], [5.83, 10.7, 9.56], [5.3, 3.76, 0.8], [13.99, 5.23, 1.54], [7.37, 0.21, 8.82], [9.21, 6.28, 6.62], [1.39, 1.93, 0.41], [10.51, 1.23, 6.6], [1.89, 11.84, 4.3], [9.23, 12.02, 13.11], [11.93, 2.33, 3.0], [12.55, 4.31, 9.77], [0.24, 0.94, 10.85], [13.81, 13.22, 7.54], [4.27, 10.41, 2.39], [9.98, 6.79, 12.43], [10.56, 9.97, 6.7], [1.06, 8.94, 0.71], [5.16, 4.35, 4.38], [10.6, 1.05, 10.65], [2.94, 3.89, 11.05], [5.34, 7.47, 0.59], [6.55, 3.51, 10.13], [6.41, 7.84, 4.25], [4.12, 0.36, 10.62], [8.56, 1.53, 3.66], [12.01, 9.61, 11.96], [7.02, 1.0, 12.59], [1.79, 12.4, 0.59]], "Si": [[0.23, 0.0, 0.86], [12.33, 1.08, 12.08], [4.5, 4.18, 9.38], [1.52, 11.77, 8.32], [3.92, 3.53, 2.67], [6.16, 1.24, 10.41], [4.03, 5.62, 0.25], [3.11, 5.93, 12.14], [10.78, 0.93, 4.4], [12.47, 6.6, 9.33], [6.21, 11.02, 1.28], [7.03, 13.75, 4.12], [4.31, 6.51, 9.09], [4.94, 7.51, 5.99], [13.8, 7.21, 0.06], [4.73, 8.14, 2.7], [7.46, 12.21, 9.99], [7.25, 12.65, 12.31]]}}, "density": {"method": "The volume that VASP's r²SCAN+rVV10 gave after the learned potential's quench.", "known_error": "It was about 4% under the measured density in 32 chalcogenide glasses and films.", "g_per_cm3": 4.08}, "thermal_conductivity": {"method": "Calculated by the harmonic theory of Allen and Feldman, in r²SCAN+rVV10 without spin, by our plane-wave PAW DFT code. That relaxed the cell's atoms again at its volume, to 0.003 eV/Å, and found its force constants by perturbation theory, at 300 eV and Γ. They were interpolated to 4×4×4 wavevectors, with the long-ranged forces of the Born charges. A mode's diffusivity sums its couplings to the others by the heat flux, and we gave that sum's delta function a Gaussian's standard deviation of 0.5 meV, which is four spacings of the lower half of the modes. The modes have Bose–Einstein statistics, and the structure is frozen at every temperature. Anharmonicity, the long free paths of sound waves, any electrons' heat and a film's interfaces are left out.", "known_error": "It usually reads low, and it failed its check on changes. For about 35 chalcogenide glasses and films at room temperature, it gave a median of about 0.75 of the measured value, and 0.6 to 1.15 for eight in ten. Most bulk selenides read about 0.7, as did Ge₂Sb₂Te₅, the best-measured film, while one laboratory's films and two Te-rich glasses mostly read high. It followed the changes among bulk Ge–Ga–Se glasses, but among like tellurides it did worse than assuming none. Other temperatures are unchecked, and many such glasses soften or crystallise below 600 K.", "at_300_k_w_per_m_k": 0.187, "along_x_y_and_z_at_300_k_w_per_m_k": [0.152, 0.179, 0.229], "by_temperature_w_per_m_k": {"100 K": 0.161, "150 K": 0.175, "200 K": 0.181, "250 K": 0.185, "300 K": 0.187, "400 K": 0.189, "500 K": 0.19, "600 K": 0.19}}, "dielectric_response": {"method": "Perturbation theory in r²SCAN+rVV10 by our DFT code, on one shifted k-point, with the ions' part from the harmonic modes at Γ. One soft mode can dominate that part in a cell.", "known_error": "These weren't checked against measurements, and defect levels in a quenched cell's gap can inflate them. In 99 chalcogenide cells the electronic constant was a median 6% above that of a method in VASP, and the static one 9%. In this cell, the program warned that the k-points may be too few for this response.", "electronic_dielectric_constant": 9.44, "static_dielectric_constant": 16.2, "mean_born_charges_e": {"Ge": 1.01, "Se": -1.64, "Si": 2.01}}, "run_times": ["r²SCAN+rVV10 relaxation, perturbation theory with a field and Allen–Feldman sums in our DFT code (100 atoms): 732 s on 16 vCPUs (AMD EPYC)."]}